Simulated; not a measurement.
{"formula": "HoAu2", "space_group": "I4/mmm", "property": "relaxed structure and formation energy", "method": {"name": "r²SCAN", "program": "our DFT code", "known_error": "On compounds of trivalent lanthanides with 4f in the core in our tests, it missed measured volumes by 1.5% and five formation enthalpies by 0.1 eV per atom on average. Its competing phases and elements may have used one too. Put on one zero, their energies agreed within 0.13 meV per atom in nine of ten, but about one magnetic run in fifty ended in another state."}, "notes": ["A learned potential took the relaxation's first steps, and DFT finished it. No distortion of lower symmetry was looked for, except any that an order of spins or orbitals brings, so the crystal may be unstable against one.", "The values with spin–orbit coupling rest on a further run, with no atom moved. All the others leave it out. The coupling's change in the states at the Fermi level is from a coarse mesh of k-points, which in our tests left it up to 0.06 per eV per atom off.", "The hull is built from a list of measured and predicted phases of these elements, in the same method. Most of those were relaxed by a learned potential and then loosely by DFT, which in a few left the potential's cell as it was.", "The states at the Fermi level are averaged over about 0.1 eV.", "Ho is calculated as trivalent, with its 4f electrons held in the core, so their moment and levels are left out. Its PAW file is pslibrary's, regenerated with an added f projector that was set by agreement with VASP.", "Its values with spin–orbit coupling are our DFT code's without it, plus the changes that VASP finds in r²SCAN, since our DFT code can't add it with our PAW files that hold 4f electrons in the core."], "structure": {"cell": {"a": 3.701, "c": 8.955}, "sites": [["Ho", "2a", 0, 0, 0], ["Au", "4e", 0, 0, 0.3352]], "relaxed_in": "r²SCAN", "before_relaxation": {"source": "a measured one from the Crystallography Open Database", "space_group": "I4/mmm", "cell": {"a": 3.677, "c": 8.94}, "sites": [["Ho", "2a", 0, 0, 0], ["Au", "4e", 0, 0, 0.333]]}}, "values": {"formation_energy_eV_per_atom": -0.955, "energy_above_hull_meV_per_atom": 0, "band_gap_eV": 0.0, "states_at_fermi_level_per_eV_per_atom": 0.33, "unenhanced_sommerfeld_coefficient_mJ_per_K2_per_mol_of_atoms": 0.77, "density_g_per_cm3": 15.14, "volume_Å3_per_atom": 20.44, "magnetic_order_without_4f_moments": "none", "formation_energy_with_spin_orbit_eV_per_atom": -0.951, "band_gap_with_spin_orbit_eV": 0.0, "states_at_fermi_level_with_spin_orbit_per_eV_per_atom": 0.33, "dimensions_of_bonding": 3, "is_polar": false, "nearest_neighbours_Å": {"Au–Au": 2.95, "Ho–Au": 3.0}, "neighbours": {"Ho": "10 Au at 3.00 Å and 4 Ho at 3.70 Å", "Au": "5 Au (1 at 2.95 and 4 at 3.03 Å) and 5 Ho at 3.00 Å"}, "lowest_mixture_of_other_formulas": [{"formula": "Ho2Au3", "space_group": "I4/mmm", "share_of_atoms": 0.556, "formation_energy_eV_per_atom": -0.945, "structure_is_from": "Alexandria"}, {"formula": "HoAu3", "space_group": "Pmmn", "share_of_atoms": 0.444, "formation_energy_eV_per_atom": -0.785, "structure_is_from": "the Materials Project"}], "energy_above_that_mixture_meV_per_atom": -81}, "measured": ["Measured at an unlisted temperature: a = 3.677 Å and c = 8.940 Å (Atoji, The Journal of Chemical Physics, 1972; COD 1510419). The relaxed volume is 1.5% larger. In the measured cell, the relaxed fractional coordinates put every atom within 0.02 Å of its measured place.", "Measured: volume 20.15 Å³/atom (diffraction)."], "notes_on_the_results": {"notes": ["The formation energy is relative to hcp Ho (with weak ferromagnetic 5d moments in r²SCAN; another order or stacking of that metal may lie slightly lower) and fcc Au.", "Learned potentials relaxed some other structures of this formula and put them higher, and DFT didn't calculate them. The nearest are in space groups Imma and P6/mmm, and are estimated to lie about 85 and 90 meV per atom higher.", "The relaxed crystal is itself among the listed phases, one from the Materials Project, and the Materials Project or the COD lists a sample in its space group.", "Formation energies here have false steps from one lanthanide to the next. The energy above the hull mostly cancels these steps. These calculations overstate the lanthanides' contraction. In our r²SCAN tests against measured cells, insulators' volumes were typically 2% too large with Pr or Nd and 1 to 2% too small with Dy to Tm, against 0.5% too large with Y, La or Lu.", "No lower state came from starting with parallel spins.", "In r²SCAN the crystal came out without moments, but a metal with much Ho can have a lower state with weak 5d moments, as the element has. Its formation energy, and any height above the hull, would then be slightly too high."]}, "run_times": {"relaxation_and_ground_state": ["Our DFT code, r²SCAN single point, 4 runs (3 atoms): from 3 s to 5 s (both of those: 512 k-points, spin-polarised, light settings) on 4 vCPUs (AMD EPYC), summing to 16 s.", "Our DFT code, r²SCAN relaxation (3 atoms, 600 k-points, 6 steps): 6 s on 4 vCPUs (AMD EPYC).", "Our DFT code, r²SCAN relaxation (3 atoms, 3,888 k-points, 5 steps): 11 s on 16 vCPUs (Intel Xeon).", "Our DFT code, r²SCAN single point with band energies (3 atoms, 864 k-points, bands at 336 k-points): 6 s on 4 vCPUs (AMD EPYC)."]}}